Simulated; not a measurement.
{"formula": "Pt3Si", "space_group": "Pnma", "property": "core-level shift in X-ray photoemission", "of": {"line": "Pt 4f", "reference": "platinum, in space group 225"}, "method": {"name": "r²SCAN without spin–orbit coupling, with a core electron lifted to the Fermi level on one atom in a supercell of 32 atoms, and the valence electrons relaxed (ΔSCF). Our own script subtracts the reference crystal's result", "program": "VASP 6.6.1", "known_error": "In our tests on 43 lines of metals it missed the measured shifts by 0.3 eV on average, and Pd's and Pt's in intermetallics were about 0.6 too high."}, "notes": ["The sites of Pt are numbered as the structure lists them, and a value without a site is the mean over its atoms.", "A positive shift is a higher binding energy than the reference's. The initial-state part is from the level's depth in the ground state, and the screening part is positive where the hole is screened less well than in the reference. Satellites, vibrations and surfaces are left out.", "The level's depth is from the crystal's own cell, and the screening part from two runs of the supercell with the same settings, with the hole and without. There the hole's atom is a species of its own, and the others may have softer PAW files.", "The reference was calculated at its measured structure."], "structure": {"cell": {"a": 5.655, "b": 7.574, "c": 5.541}, "sites": [["Pt", "4c", 0.0042, 0.25, 0.0795], ["Pt", "8d", 0.1806, 0.0482, 0.6866], ["Si", "4c", 0.4126, 0.25, -0.0022]], "relaxed_in": "r²SCAN", "starting_structure": "a calculated one from the Materials Project"}, "values": {"binding_energy_from_the_fermi_level_eV": 71.77, "binding_energy_shift_eV": 0.7, "initial_state_part_eV": 0.1, "screening_part_eV": 0.6, "binding_energy_from_the_fermi_level_by_site_eV": {"Pt1": 71.76, "Pt2": 71.77}, "binding_energy_shift_by_site_eV": {"Pt1": 0.69, "Pt2": 0.7}, "initial_state_part_by_site_eV": {"Pt1": 0.07, "Pt2": 0.11}, "screening_part_by_site_eV": {"Pt1": 0.63, "Pt2": 0.59}, "counted_from": "the Fermi level", "reference_counted_from": "the Fermi level"}, "ground_state": {"method": "r²SCAN", "program": "our DFT code", "energy_above_hull_meV_per_atom": 72, "magnetic_order": "none"}, "run_times": {"this_property": ["VASP, r²SCAN ground state with its core levels, 2 runs: 17 s (1 atom, 24×24×24 k-mesh) and 6.9 min (16 atoms, 392 k-points) on 16 vCPUs (AMD EPYC).", "VASP, r²SCAN ΔSCF core-level binding energy from a ground state and a core-hole run, 3 runs (4×4×4 k-mesh): from 4.8 min (27 atoms) to 7.3 min (32 atoms) on 16 vCPUs (AMD EPYC), summing to 19 min.", "Together these used 6.9 vCPU-hours.", "Its runs, timed or not, include those on its reference."]}}